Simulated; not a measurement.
{"formula": "Au3In2Sb2", "space_group": "C2/m", "property": "electric field gradients and quadrupole couplings", "method": {"name": "r²SCAN", "program": "dft", "known_error": "These runs use's own PAW data, which differ from the ground state's."}, "notes": ["The gradients are for atoms at rest. Vzz is the tensor's principal value of largest size. A coupling is the size of eQVzz/h, for the isotope's tabulated quadrupole moment Q (Stone, IAEA, INDC(NDS)-0833, 2021). A site's number counts its element's sites in the structure's order.", "Spin–orbit coupling is left out, which can move the gradients at and beside Au, In and Sb. In our tests it moved some heavy elements' by next to nothing, and Bi's in Bi₂Se₃ by over half."], "caution": "Some of these results are doubtful; see the notes after them.", "values": {"sites": {"Au1": {"Vzz_1e21_V_per_m2": 8.04, "asymmetry": 0.52, "Vzz_axis": "along b", "isotope": "197Au", "quadrupole_coupling_size_MHz": 106, "highest_NQR_line_MHz": 55.5}, "Au2": {"Vzz_1e21_V_per_m2": 15.5, "asymmetry": 0.45, "Vzz_axis": "towards a neighbouring In", "isotope": "197Au", "quadrupole_coupling_size_MHz": 205, "highest_NQR_line_MHz": 106}, "In": {"Vzz_1e21_V_per_m2": 11.3, "asymmetry": 0.48, "isotope": "115In", "quadrupole_coupling_size_MHz": 211, "highest_NQR_line_MHz": 34.4}, "Sb": {"Vzz_1e21_V_per_m2": 11.2, "asymmetry": 0.55, "isotope": "121Sb", "quadrupole_coupling_size_MHz": 147, "highest_NQR_line_MHz": 41.8}}}, "structure": {"cell": {"a": 13.009, "b": 4.443, "c": 6.915, "beta": 122.56}, "sites": [["Au", "2a", 0, 0, 0], ["Au", "4i", 0.2703, 0, 0.2882], ["In", "4i", 0.3648, 0, 0.0117], ["Sb", "4i", 0.1046, 0, 0.4686]], "relaxed_in": "r²SCAN", "starting_structure": "a guess, made by putting other elements into another crystal's structure, and relaxing or resizing it with learned potentials"}, "ground_state": {"method": "r²SCAN", "program": "dft", "energy_above_hull_meV_per_atom": 10, "magnetic_order": "none"}, "notes_on_the_results": {"notes": ["By Löwdin's projections in the DFT code, Au1's d orbitals hold 9.61 electrons, and dxy + dx²−y² − (dxz + dyz)/2 − dz² is −0.02, with z along the axis of Vzz; Au2's d orbitals hold 9.63 electrons, and dxy + dx²−y² − (dxz + dyz)/2 − dz² is −0.01, with z along the axis of Vzz. These counts move charge from anions to cations, so they compare only between sites with like neighbours, and to about 0.03 electron. A positive imbalance makes Vzz more positive, but uneven p orbitals, which aren't counted, often outweigh it.", "The gradient at Au1 and Au2 is less sure than the known error says. Those of linear gold(I) were 11 to 38% too small, and those of square-planar gold(III) up to 1.9 mm/s off, most of all where the measured one is near zero.", "At In and Sb, a coarser mesh of k-points may change the gradient by up to a quarter, or by 0.04 × 10²¹ V/m² where it is small."]}, "run_times": {"this_property": ["r²SCAN single point with electric field gradients (7 atoms, 2,304 k-points): 40 s on 16 vCPUs (Intel Xeon).", "r²SCAN single point with electric field gradients on a coarser k-mesh as a check (7 atoms, 1,080 k-points): 44 s on 4 vCPUs (Intel Xeon).", "r²SCAN single point (7 atoms, 576 k-points): 13 s on 16 vCPUs (AMD EPYC).", "Together these used 17 vCPU-minutes."]}}